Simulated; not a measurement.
{"formula": "MnSO4", "space_group": "Pnma", "property": "refractive index and optical absorption", "method": {"name": "r²SCAN+U by independent particles, moved to HSE06's gap, without excitons, local fields, phonons or spin–orbit coupling", "program": "dft", "known_error": "We have no test on magnets, and in our tests on 54 other crystals with direct gaps over 1.2 eV, it missed the refractive index measured below the gap by 3% on average."}, "notes": ["In a magnet one shift for all transitions is crude, and those within an ion's own shell, which colour many such crystals, are missing.", "The onsets share the error of HSE06's gap. We have no test on such salts of divalent manganese, and in our tests on ten ionic halides without moments, to which it gave 4 to 6 eV, HSE06 was 1.1 to 2.6 eV narrower than the measured band gap.", "The remaining notes are on the crystal's structure and ground state.", "In our tests on oxides of divalent Mn or Ni, the gap in r²SCAN with a U was mostly too narrow, by up to 1.8 eV.", "r²SCAN+U can choose the wrong magnetic order, or give one to a crystal that really has none."], "caution": "The crystal's structure or ground state is in some doubt; see the notes after the results.", "structure": {"cell": {"a": 8.852, "b": 6.98, "c": 4.832}, "sites": [["Mn", "4a", 0, 0, 0], ["S", "4c", 0.1796, 0.25, 0.4838], ["O", "4c", 0.1264, 0.25, 0.7759], ["O", "4c", 0.349, 0.25, 0.4734], ["O", "8d", 0.1272, 0.0747, 0.3469]], "relaxed_in": "r²SCAN+U (U = 1.7 eV on Mn)", "starting_structure": "a calculated one from the Open Quantum Materials Database"}, "values": {"refractive_index_at_long_wavelengths": 1.66, "electronic_permittivity": 2.74, "refractive_index_at_589_nm": 1.67, "refractive_index_at_589_nm_by_polarisation": {"along a": 1.66, "along b": 1.68, "along c": 1.67}, "birefringence_at_long_wavelengths": 0.017, "birefringence_at_589_nm": 0.017, "abbe_number": 66, "onset_of_direct_absorption_at_1_per_μm_eV": 6.26, "onset_above_band_gap_eV": 0.46, "onset_of_direct_absorption_at_10_per_μm_eV": 7.0, "direct_absorption_at_589_nm_per_μm": 0, "efficiency_of_an_ideal_solar_cell_0.5_μm_thick_by_direct_absorption_percent": 0.0}, "ground_state": {"method": "r²SCAN+U", "program": "dft", "energy_above_hull_meV_per_atom": 0, "magnetic_order": "antiferromagnetic"}, "notes_on_the_results": {"notes": ["Every transition is moved up by 1.11 eV, which makes the least direct gap 5.93 eV, as in HSE06. The band gap in HSE06 is 5.80 eV, and without phonons nothing is absorbed between the two.", "The transition across r²SCAN+U's least direct gap, at Γ, is forbidden or nearly so: its Kane energy 2|p|²/m is under 0.01 eV. The first transition at that point whose mean Kane energy is 1 eV or more lies 2.90 eV higher.", "Direct absorption that is under 1 per μm, but can still matter in a thick piece, begins at the least direct gap of 5.93 eV.", "The polarisations' onsets lie close together: their spread, from where one reaches 1 per μm to where all do, is 0.02 eV.", "Up to 13 eV, the mean ε₂, smoothed, has a peak of 3.7 at 11.5 eV.", "The remaining notes are on the crystal's structure and ground state.", "In rougher runs, whose k-points may differ, another magnetic order has nearly the lowest one's energy, and a gap in r²SCAN+U that is about 0.4 eV narrower."]}, "run_times": {"this_property": ["HSE06 single point with band energies (24 atoms, 24 k-points, bands at 5 k-points, spin-polarised): 51 s on 16 vCPUs (AMD EPYC).", "r²SCAN+U single point with independent-particle optics, 2 runs (24 atoms, 144 k-points, spin-polarised): 57 s (1 k-point for the optics, 64 empty bands) and 15 min (87 empty bands) on 16 vCPUs (AMD EPYC).", "Together these used 4.5 vCPU-hours."]}}